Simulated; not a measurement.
{"title": "Ligand's decomposition on a metal, on bare Pt(111): first Et is adsorbed alone; and in this step it breaks at its C–H bond", "sort": "ligand's decomposition on a metal", "process": "Steps of this sort occur in chemical vapour and atomic layer deposition. These molecules and this surface are one of many combinations that were calculated for comparison, and need not be a working process.", "equation": "Et* → CH₂=CH₂* + H*", "notation": "A star marks what is bound to the surface.", "surface": "bare Pt(111), carrying the product of C₂H₆ → Et* + H", "molecules": ["C₂H₆, ethane"], "series": [{"series": "on several surfaces: first Et is adsorbed alone; and in this step it breaks at its C–H bond", "what_changes": "the surface", "here": "bare Pt(111)"}, {"series": "on bare Pt(111): first L is adsorbed alone; and in this step it breaks at its C–H bond", "what_changes": "the ligand L", "here": "Et"}], "method": {"slab": "The slab was cut from the bulk crystal, with 4 atomic layers. The lowest 2 are held at the bulk's places. The cell has r²SCAN+rVV10's own lattice constants. For this record DFT relaxed all but the 32 held atoms of the slab's 71 (Pt₆₄C₂H₅), in a periodic cell of 11.10 by 11.10 Å at 120° (1.07 nm²) that is 22.5 Å high.", "dft": "Plane-wave PAW DFT in our DFT code, with a cutoff of 570 eV (around which the plane waves fade out), a 3×3 mesh of k-points centred on Γ, Gaussian smearing of 0.2 eV and a dipole correction. Structures were converged on r²SCAN+rVV10's own forces, to 0.03 eV/Å unless a doubt says otherwise, by our optimiser, in which a learned potential only chooses the next point. Each energy is then a single point with a search for lower electronic states, magnetic ones included. The values in rev-vdW-DF2 and RPBE are such single points on r²SCAN+rVV10's structures, and not those methods' own minima or saddles. RPBE has no dispersion term, so can put a state that dispersion binds, as it does a large adsorbed molecule, far too high.", "search": "Paths were searched with the potential PET-MAD (PET-MAD-S 1.6, learned from r²SCAN without spin), with D3(BJ) added. From 9 choices of reacting atoms it relaxed 206 poses with the bonds half made, tried to climb from 18 of them to saddles, and drove the bonds from 20 other starts, and found 25 paths, repeats included. The choices were of these sorts: with the ligand's H brought to a Pt atom bonded to nine Pt; with the ligand's H brought to a Pt atom bonded to one C and nine Pt. A second learned potential made 128 further searches for saddles. 5 of the lowest paths were then tried in DFT. The record gives one that runs downhill from the gas if there is one, and otherwise the lowest, preferring those without side reactions. Each saddle has a negative curvature in DFT, and was followed down on both sides. A lower path, or another reaction altogether, may exist.", "zero_point_terms": "They are harmonic, from the vibrations of 9 atoms at and around the reacting bonds, with all the others held. Each is for r²SCAN+rVV10's own states, and needn't suit a method whose value is between others.", "warnings": "The optimiser's points go through the program's interface for dynamics, which can warn of a trajectory's energy whenever the search jumps to an unrelated structure. A real change of electronic state at a given structure shows against its single point, and is then listed as a doubt."}, "known_errors": ["This sort of step passed our check against measurements. Against 3 measured barriers to breaking a C–H bond of an alkyl or of formate, on Cu and Al, with zero-point terms added, r²SCAN+rVV10 was off by 0.17 eV on average (16% of their mean size), and too low in each. On the same structures the error was 0.20 eV (19%) in rev-vdW-DF2, 0.23 eV (22%) in RPBE. Of 2 differences over 0.3 eV between those cases, r²SCAN+rVV10 had the right sign in 2, and was off by 0.21 eV (30%) on average. One reference rests on a desorption peak with an assumed prefactor, and no other bond or metal was checked.", "In 97 random steps of this kind, searched with one potential, a second search with twice the tries found a path more than 0.1 eV lower, or one with no barrier, in 16, where barriers averaged 0.9 eV. Three slower ones hadn't ended, and neither search can find a mechanism that wasn't among its routes.", "On our structures, mostly of non-metals, VASP's single points repeated 133 of r²SCAN+rVV10's barriers to 0.008 eV on average (1% of their mean size), and 159 reaction energies to 0.012 eV (1%). A finer k-mesh moved such values by under 0.01 eV on average (under 1%), and by 0.17 eV at most.", "Energies are electronic ones, extrapolated to no smearing, with no zero-point, thermal or entropy terms and no spin–orbit coupling. They hold for this slab and coverage, and the slab's size wasn't varied for this case."], "doubts": ["Some of these results are doubtful; see the notes after them."], "reacting_bonds": {"site_and_mechanism": "with the ligand's H brought to a Pt atom bonded to nine Pt", "bonds_to_break": ["C66–H71"], "pairs_that_the_search_drew_together": ["H71–Pt61"], "bonds_free_to_break_or_stay": ["C65–Pt60"]}, "outcome": "One saddle was found on the path.", "values": [{"quantity": "barrier", "definition": "The energy of the saddle less that of the surface before the step.", "eV": {"r²SCAN+rVV10": 0.64, "rev-vdW-DF2": 0.68, "RPBE": 0.87}, "agreement": "The slab's 2 methods with dispersion span 0.04 eV, or 6% of r²SCAN+rVV10's value.", "zero_point_term_to_add_eV": {"r²SCAN+rVV10": -0.13}}, {"quantity": "reverse barrier", "definition": "The energy of the saddle less that of the path's end.", "eV": {"r²SCAN+rVV10": 0.97, "rev-vdW-DF2": 0.9, "RPBE": 0.89}, "agreement": "The slab's 2 methods with dispersion span 0.07 eV, or 7% of r²SCAN+rVV10's value.", "zero_point_term_to_add_eV": {"r²SCAN+rVV10": 0.01}}, {"quantity": "reaction energy", "definition": "The energy of the path's end less that of the surface before the step. It's negative where the step releases energy. The product is the minimum in which this path ends, and may not be the lowest.", "eV": {"r²SCAN+rVV10": -0.32, "rev-vdW-DF2": -0.22, "RPBE": -0.02}, "agreement": "The slab's 2 methods with dispersion agree on the sign, and span 0.10 eV, or 31% of r²SCAN+rVV10's value.", "zero_point_term_to_add_eV": {"r²SCAN+rVV10": -0.14}}], "rate_constants": {"about": "log₁₀ of rates in s⁻¹ over one saddle at one site, by harmonic transition-state theory. Each takes its method's energies, and r²SCAN+rVV10's quantum vibrations of the atoms that the zero-point terms cover, with those under 50 cm⁻¹ raised to that. The spread is that of the methods with dispersion. It isn't the whole error, since tunnelling, other paths, anharmonic motion and the other atoms' entropy are left out. None is given where a barrier is too low for the theory, or from a molecule that the method binds by under 3kT. They haven't been checked against measurements, and aren't rates of growth or etching.", "tables": [{"of": "From the surface before the step over the saddle.", "rates": [{"celsius": 100, "log10_per_second": {"r²SCAN+rVV10": 5.4, "rev-vdW-DF2": 4.9, "RPBE": 2.3}, "spread_in_decades": 0.5}, {"celsius": 200, "log10_per_second": {"r²SCAN+rVV10": 6.9, "rev-vdW-DF2": 6.5, "RPBE": 4.5}, "spread_in_decades": 0.4}, {"celsius": 300, "log10_per_second": {"r²SCAN+rVV10": 7.9, "rev-vdW-DF2": 7.6, "RPBE": 5.9}, "spread_in_decades": 0.3}, {"celsius": 400, "log10_per_second": {"r²SCAN+rVV10": 8.6, "rev-vdW-DF2": 8.3, "RPBE": 6.9}, "spread_in_decades": 0.3}]}, {"of": "Backwards from the path's end over the saddle.", "rates": [{"celsius": 100, "log10_per_second": {"r²SCAN+rVV10": -0.1, "rev-vdW-DF2": 0.8, "RPBE": 0.9}, "spread_in_decades": 0.9}, {"celsius": 200, "log10_per_second": {"r²SCAN+rVV10": 2.8, "rev-vdW-DF2": 3.5, "RPBE": 3.6}, "spread_in_decades": 0.7}, {"celsius": 300, "log10_per_second": {"r²SCAN+rVV10": 4.7, "rev-vdW-DF2": 5.2, "RPBE": 5.3}, "spread_in_decades": 0.5}, {"celsius": 400, "log10_per_second": {"r²SCAN+rVV10": 6.0, "rev-vdW-DF2": 6.5, "RPBE": 6.5}, "spread_in_decades": 0.5}]}]}, "notes": ["A separate search over sites and conformers found no product of this equation alone that lies more than 0.05 eV below this path's."], "states": {"about": "All of these are r²SCAN+rVV10's, unless a key names another method. An atom's number is its place in the cell, and a bonded neighbour is any atom within about 1.3 times the sum of the covalent radii, which at a saddle can be a mere contact. Energies count from the surface before the step, with any arriving gas far away. An imaginary wavenumber is from DFT's curvature along a direction that the optimiser's model gave, so its size is a lower limit. Stiff vibrations are the harmonic ones above 1300 cm⁻¹, of the atoms around the reacting bonds alone. A d band's centre is taken from 10 eV below the Fermi level to 5 eV above. The dipole is the whole cell's, and is positive where its positive end is on top.", "in_order": [{"state": "the surface before the step", "is": "a minimum", "energy_eV": 0.0, "lengths_Å": {"C66–H71": 1.1, "H71–Pt61": 4.44, "C65–Pt60": 2.07}, "bonded_neighbours_Å": {"Pt60": "C65 2.07, 9 Pt at 2.79 to 2.92", "Pt61": "9 Pt at 2.77 to 2.79", "C65": "H67 1.09, H68 1.09, C66 1.51, Pt60 2.07", "C66": "H70 1.09, H69 1.09, H71 1.10, C65 1.51", "H71": "C66 1.10"}, "bader_charges_e": {"Pt60": 0.07, "Pt61": -0.05, "C65": -0.04, "C66": 0.04, "H71": 0.01}, "work_function_eV": 5.34, "d_band_centres_from_the_fermi_level_eV": {"Pt60": -2.65, "Pt61": -2.48}, "dipole_e_Å": 0.28}, {"state": "the path's start", "is": "a minimum", "energy_eV": 0.01, "lengths_Å": {"C66–H71": 1.09, "H71–Pt61": 2.76, "C65–Pt60": 2.07}}, {"state": "the saddle", "is": "a saddle", "energy_eV": 0.64, "lengths_Å": {"C66–H71": 1.53, "H71–Pt61": 1.6, "C65–Pt60": 2.07}, "imaginary_wavenumber_per_cm": 837, "stiff_vibrations_per_cm": [1423, 1444, 2084, 3007, 3028, 3104, 3131], "bonded_neighbours_Å": {"Pt60": "C65 2.07, 9 Pt at 2.75 to 2.89", "Pt61": "H71 1.60, C66 2.25, 9 Pt at 2.75 to 2.89", "C65": "H68 1.09, H67 1.09, C66 1.50, Pt60 2.07", "C66": "H70 1.09, H69 1.10, C65 1.50, Pt61 2.25", "H71": "Pt61 1.60"}, "bader_charges_e": {"Pt60": 0.07, "Pt61": 0.02, "C65": -0.03, "C66": -0.08, "H71": 0.1}, "work_function_eV": 5.01, "dipole_e_Å": 0.47}, {"state": "the path's end", "is": "a minimum", "energy_eV": -0.32, "lengths_Å": {"C66–H71": 4.01, "H71–Pt61": 3.33, "C65–Pt60": 2.09}, "stiff_vibrations_per_cm": [1426, 1454, 3032, 3045, 3108, 3131], "bonded_neighbours_Å": {"Pt60": "C65 2.09, 9 Pt at 2.71 to 2.90", "Pt61": "C66 2.09, 9 Pt at 2.71 to 2.89", "C65": "H68 1.09, H67 1.09, C66 1.48, Pt60 2.09", "C66": "H69 1.09, H70 1.09, C65 1.48, Pt61 2.09", "H71": "Pt50 1.85, Pt49 1.85, Pt54 1.85"}, "bader_charges_e": {"Pt60": 0.07, "Pt61": 0.06, "C65": -0.05, "C66": -0.05, "H71": -0.07}, "work_function_eV": 5.26, "dipole_e_Å": 0.32, "other_bonds_since_the_reactants": "Pt49–H71, Pt50–H71, Pt54–H71 and Pt61–C66 formed"}]}, "structures": {"about": "Positions in Å of the reacting groups and the atoms that hold them, with the vacuum along +z. The slab is periodic in its plane, so two bonded atoms may be printed a cell apart. The minima and saddles are r²SCAN+rVV10's.", "the path's start": "Pt49 11.10 6.41 12.79; Pt50 9.72 8.82 12.79; Pt54 6.94 -0.80 12.79; Pt60 6.94 4.01 13.00; Pt61 8.33 6.42 12.79; C65 6.91 3.96 15.07; C66 7.07 5.31 15.72; H67 5.96 3.49 15.32; H68 7.73 3.28 15.34; H69 7.06 5.19 16.81; H70 6.25 5.99 15.46; H71 8.01 5.80 15.46", "the saddle": "Pt49 11.14 6.43 12.80; Pt50 9.72 8.86 12.79; Pt54 6.93 -0.77 12.79; Pt60 6.94 4.03 12.95; Pt61 8.31 6.42 12.94; C65 7.23 4.53 14.94; C66 7.85 5.88 15.08; H67 6.22 4.51 15.36; H68 7.84 3.73 15.36; H69 8.65 5.89 15.83; H70 7.16 6.70 15.27; H71 9.11 6.30 14.32", "the path's end": "Pt49 11.11 6.37 12.83; Pt50 9.67 8.83 12.84; Pt54 6.97 -0.77 12.84; Pt60 6.95 4.02 12.96; Pt61 8.29 6.38 12.95; C65 7.24 4.56 14.96; C66 7.97 5.85 14.96; H67 6.22 4.62 15.36; H68 7.80 3.72 15.37; H69 8.98 5.80 15.37; H70 7.40 6.70 15.36; H71 11.09 8.01 13.68"}, "notes_on_the_results": {"doubts": ["The program warned of the electronic state or energy of the surface before the step (unconfirmed nonmagnetic state).", "The program warned of the electronic state or energy of the path's start (unconfirmed nonmagnetic state).", "The program warned of the electronic state or energy of the saddle (unconfirmed nonmagnetic state).", "The program warned of the electronic state or energy of the path's end (unconfirmed nonmagnetic state)."]}, "run_times": ["search for the lowest product with the learned potential PET-MAD and D3(BJ), 2 runs (71 to 72 atoms): 181 to 388 s each on 16 vCPUs (AMD EPYC).", "first guesses at the step's saddles with the learned potential PET-MAD and D3(BJ), 2 runs (71 to 72 atoms): 216 to 255 s each on 16 vCPUs (Intel Xeon).", "relaxations with a learned potential, and not DFT, 2 runs (71 atoms): 12 to 13 s each on one shared H100.", "checks of the proposed structures with the learned potential PET-MAD and D3(BJ), 3 runs (71 to 72 atoms): 20 to 60 s each on 8 vCPUs (AMD EPYC, Intel Xeon).", "r²SCAN+rVV10 relaxation in our DFT code, with the learned potential PET-MAD choosing the steps, 10 runs (64 to 71 atoms): 132 to 478 s each on 16 vCPUs (AMD EPYC, Intel Xeon).", "r²SCAN+rVV10 single point in our DFT code, with a search for lower electronic states, 13 runs (64 to 71 atoms): 1,278 to 5,278 s each on 16 vCPUs (AMD EPYC, AMD EPYC 9755, Intel Xeon, Intel Xeon 6975P-C).", "r²SCAN+rVV10 relaxation of a molecule in our DFT code, with the learned potential PET-MAD choosing the steps (8 atoms): 21 s on 8 vCPUs (Intel Xeon).", "r²SCAN+rVV10 single point of a molecule in our DFT code, with a search for lower electronic states (8 atoms): 25 s on 8 vCPUs (AMD EPYC).", "search for the step's paths with the learned potential PET-MAD and D3(BJ) (71 atoms): 880 s on 16 vCPUs (Intel Xeon).", "searches for saddles and their ends with a learned potential, and not DFT, 3 runs (71 atoms): 9 to 65 s each on one shared H100.", "turning groups about their bonds, with no energies: 1 s on 4 vCPUs (Intel Xeon).", "r²SCAN+rVV10 search for saddles and their ends in our DFT code, with the learned potential PET-MAD choosing the steps (71 atoms): 4,162 s on 16 vCPUs (Intel Xeon).", "rev-vdW-DF2 single point in our DFT code, with a search for lower electronic states (71 atoms): 531 s on 16 vCPUs (Intel Xeon).", "RPBE single point in our DFT code, with a search for lower electronic states (71 atoms): 596 s on 16 vCPUs (AMD EPYC 9755).", "rev-vdW-DF2 single points on 2 structures in our DFT code, with a search for lower electronic states (71 atoms): 1,292 s on 16 vCPUs (Intel Xeon 6975P-C).", "RPBE single points on 2 structures in our DFT code, with a search for lower electronic states (71 atoms): 1,255 s on 16 vCPUs (Intel Xeon 6975P-C).", "r²SCAN+rVV10 force constants by finite differences in our DFT code, 3 runs (71 atoms): 2,700 to 3,201 s each on 16 vCPUs (Intel Xeon, Intel Xeon 6975P-C)."]}